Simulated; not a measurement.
{"formula": "C16H11F3N2O3", "space_group": "P-1", "property": "Bader charges", "method": {"name": "r²SCAN+rVV10, with Bader's analysis of the density", "program": "our DFT code", "known_error": "In our tests on over 100 crystals, our DFT code's and VASP's mean charges of an element differed by 0.01 e in the median, and by about 0.3 e at most, in perchlorates, where our DFT code's match a calculation with all the electrons."}, "notes": ["Sites are numbered by element in the order of the structure's list, and are given only where an element's atoms differ by 0.05 e or more.", "A Bader charge is not an oxidation state: in a salt it's usually smaller, and in an alloy it also counts how the atoms share the space.", "Our own script averages the atoms' charges, and gives any maximum of the density on a bond between two like atoms of a non-metal or metalloid to those atoms.", "The remaining notes are on the crystal's structure and ground state.", "In a crystal of molecules, the gap in r²SCAN+rVV10 was typically 35 to 45% narrower than by G₀W₀ in our tests."], "caution": "The crystal's structure or ground state is in some doubt; see the notes after the results.", "values": {"mean_charges_e": {"C": 0.31, "H": 0.08, "O": -1.04, "N": -0.35, "F": -0.68}, "charges_of_unlike_sites_e": {"C1": 0.42, "C2": 0.0, "C3": 0.27, "C4": -0.02, "C5": 1.47, "C6": 0.02, "C7": 0.0, "C8": 0.01, "C9": -0.03, "C10": 0.57, "C11": 0.01, "C12": -0.01, "C13": 0.44, "C14": -0.01, "C15": 1.82, "C16": -0.01, "H1": 0.08, "H2": 0.09, "H3": 0.07, "H4": 0.14, "H5": 0.12, "H6": 0.05, "H7": 0.08, "H8": 0.1, "H9": 0.06, "H10": 0.06, "H11": 0.07, "O1": -1.24, "O2": -0.7, "O3": -1.16, "N1": -0.85, "N2": 0.15}, "mean_basin_volumes_Å3": {"C": 9.7, "H": 6.2, "O": 15.1, "N": 11.0, "F": 15.4}}, "structure": {"cell": {"a": 7.037, "b": 9.912, "c": 11.087, "alpha": 70.45, "beta": 69.85, "gamma": 78.98}, "sites": [["C", "2i", 0.0039, 0.3397, 0.2233], ["C", "2i", 0.0698, 0.0186, 0.2322], ["C", "2i", 0.0851, 0.1377, 0.12], ["C", "2i", 0.0887, 0.3438, 0.4186], ["C", "2i", 0.1314, 0.5338, 0.7928], ["C", "2i", 0.1441, 0.3004, 0.3018], ["C", "2i", 0.163, 0.8867, 0.2159], ["C", "2i", 0.1881, 0.1284, 0.9906], ["C", "2i", 0.2208, 0.315, 0.4936], ["C", "2i", 0.2721, 0.8761, 0.087], ["C", "2i", 0.2813, -0.003, 0.9752], ["C", "2i", 0.3371, 0.2298, 0.261], ["C", "2i", 0.3391, 0.6239, 0.1671], ["C", "2i", 0.4103, 0.2416, 0.4534], ["C", "2i", 0.4529, 0.7865, 0.4622], ["C", "2i", 0.4688, 0.1997, 0.337], ["H", "2i", -0.0124, 0.0285, 0.3318], ["H", "2i", 0.0588, 0.5996, 0.5507], ["H", "2i", 0.1529, 0.7942, 0.3033], ["H", "2i", 0.1972, 0.2231, 0.9046], ["H", "2i", 0.1786, 0.3488, 0.5836], ["H", "2i", 0.1759, 0.6141, 0.212], ["H", "2i", 0.3655, -0.0142, 0.8765], ["H", "2i", 0.3871, 0.2019, 0.1678], ["H", "2i", 0.4096, 0.6173, 0.2429], ["H", "2i", 0.4092, 0.5388, 0.1203], ["H", "2i", 0.3829, 0.8559, 0.6951], ["O", "2i", 0.1837, 0.4348, 0.744], ["O", "2i", 0.2068, 0.5366, 0.8947], ["O", "2i", 0.3759, 0.7553, 0.0611], ["N", "2i", 0.0094, 0.726, 0.8627], ["N", "2i", 0.1324, 0.6578, 0.9334], ["F", "2i", 0.2808, 0.8687, 0.5024], ["F", "2i", 0.3956, 0.6633, 0.4633], ["F", "2i", 0.455, 0.1459, 0.6678]], "relaxed_in": "r²SCAN+rVV10", "starting_structure": "a measured one from the Crystallography Open Database"}, "ground_state": {"method": "r²SCAN+rVV10", "program": "our DFT code", "energy_above_hull_meV_per_atom": 363, "magnetic_order": "none"}, "notes_on_the_results": {"notes": ["The remaining notes are on the crystal's structure and ground state.", "Its volume ends 9% smaller and its cell's a ends 6% shorter than in the measured structure from which it began. The calculation leaves out thermal and zero-point expansion."]}, "run_times": {"this_property": ["Our DFT code, r²SCAN+rVV10 single point with Bader charges (70 atoms, 60 k-points): 36 s on 16 vCPUs (AMD EPYC)."]}}